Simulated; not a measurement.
{"formula": "Nb4Ni2N", "space_group": "Fd-3m", "property": "dilute substitutional solute", "of": {"solute": "Cu"}, "method": {"name": "r²SCAN supercell, relaxed in a fixed cell and corrected for its strain", "program": "dft", "known_error": "In pure non-magnetic metals, plain r²SCAN missed 22 measured heats of solution by 0.13 eV on average and up to 0.5, 32 changes of volume by 0.6 Å³ and up to 3.8, with transition metals' the worst, and 18 bindings with a vacancy by 0.07 eV and up to 0.2, and all three heats at saturation were 0.3 to 0.7 eV too high; no compound was checked."}, "notes": ["One atom of Cu took the place of one of Ni or Nb or N in a supercell of 56 atoms that repeats every 8.2 Å, and the atoms were relaxed in the fixed cell. Each of four unlike sites was calculated.", "An element's sites are numbered in the order in which the structure lists them."], "values": {"replaces": "Ni", "heat_of_solution_from_its_element_eV": -0.32, "chemical_potential_of_the_replaced_atom_for_that_heat_from_its_element_eV": -0.68, "heat_of_solution_at_saturation_eV": -0.19, "change_of_volume_Å3_per_solute_atom": 0.8}, "structure": {"origin_choice": 2, "cell": {"a": 11.586}, "sites": [["Nb", "16c", 0, 0, 0], ["Nb", "48f", 0.4423, 0.125, 0.125], ["Ni", "32e", 0.2042, 0.2042, 0.2042], ["N", "16d", 0.5, 0.5, 0.5]], "relaxed_in": "r²SCAN", "starting_structure": "a calculated one from the Materials Cloud three-dimensional crystals database, as copied in the data set Massive Atomic Diversity"}, "ground_state": {"method": "r²SCAN", "program": "dft", "energy_above_hull_meV_per_atom": 0, "magnetic_order": "none"}, "notes_on_the_results": {"notes": ["Its heat of solution on Ni is −0.32 eV, counted from fcc Cu (space group Fm-3m), so dissolving it gives off heat. That is for the growth of the host that favours the solute most, with a chemical potential, counted from the element at 0 K, of −0.68 eV for Ni, in equilibrium with elemental Nb and solid Nb₂N from the Materials Project. The heat would be 1.09 eV on Nb1, 1.77 eV on Nb2 and 3.81 eV on N, in the growth that favours each. So those differences needn't be site preferences. The Cu prefers the site of Ni to that of Nb1 by 1.87 eV where the host is grown poorest in Ni, the site of Ni to that of Nb1 by 0.96 eV where it is poorest in Nb, and the site of Ni to that of Nb1 by 1.70 eV where it is poorest in N. At saturation the heat on Ni is −0.19 eV, with chemical potentials, counted from the elements at 0 K, of 0.00 eV for Cu and −0.55 eV for Ni, in equilibrium with solid Nb₄Cu₂N (structure by analogy). That heat depends on how stable solid Nb₄Cu₂N really is, for which only a predicted structure was used. With little or no cost even then, it may dissolve far beyond the dilute limit, or form a compound that isn't listed.", "With the Cu on Ni, relaxing moves the nearest atoms: 6 Nb by 0.02 Å outwards on average; 3 Ni by 0.01 Å inwards. The Cu ends 0.06 Å off the site, and as nearest neighbours has 9 Nb at 2.53 to 3.03 Å and 3 Ni at 2.64 Å. By the cell's stress and the host's bulk modulus, each atom of Cu would swell the crystal by 0.8 Å³, or 6% of a mean atom's volume. The Cu has next to no moment.", "On Nb1 the Cu would change the volume by −6.1 Å³, and has 6 Ni at 2.41 Å. On Nb2 it would change the volume by −3.4 Å³, and has 2 N at 2.34 Å and 4 Ni at 2.76 Å. On N it would change the volume by +13.1 Å³, and has 6 Nb at 2.38 Å.", "No site between the atoms was calculated. Each cell was relaxed again after the Cu had been pushed 0.3 Å off its place, so that no symmetry could hold it. That gained no more than 0.02 eV. A lower form may still have been missed. Zero-point motion and the entropy of vibrations are left out."]}, "run_times": {"this_property": ["Choice of a supercell: 2 s on 16 vCPUs (Intel Xeon).", "r²SCAN single point, 13 runs: from 42 s (56 atoms, 25 k-points, spin-polarised) to 4.4 min (56 atoms, 196 k-points) on 16 vCPUs, summing to 31 min.", "r²SCAN relaxation in a fixed cell, 13 runs (56 atoms, 25 k-points): from 21 s (4 steps) to 2.4 min (8 steps) on 16 vCPUs, summing to 12 min.", "Together these used 11 vCPU-hours.", "Its runs, timed or not, include those on the perfect crystal, but not any shared ones behind its elements' energies and its competing phases."]}}